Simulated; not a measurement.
{"formula": "V6CS2", "space_group": "C2/m", "property": "relaxed structure and formation energy", "method": {"name": "r²SCAN", "program": "dft", "known_error": "On compounds other than oxides and halides in our tests, it missed measured formation enthalpies by 0.06 eV per atom and volumes by 1.6% on average. Its competing phases and elements may have used any of our builds. Put on one zero, their energies agreed within 0.13 meV per atom in nine of ten, but about one magnetic run in fifty ended in another state."}, "notes": ["A learned potential took the relaxation's first steps, and DFT finished it. No distortion of lower symmetry was looked for, except any that an order of spins or orbitals brings, so the crystal may be unstable against one.", "The hull is built from a list of measured and predicted phases of these elements, in the same method. Most of those were relaxed by a learned potential and then loosely by DFT, which in a few left the potential's cell as it was.", "In our tests the cohesive energies of 22 transition metals missed by 0.4 eV per atom on average, and a compound carries its elements' errors in proportion.", "The states at the Fermi level are averaged over about 0.1 eV.", "A label such as V1 counts that element's sites, in the structure's order.", "The formation energy is relative to bcc V, graphite and orthorhombic S₈.", "Our list of phases has no other structure of this formula, so none was compared."], "structure": {"cell": {"a": 9.848, "b": 3.068, "c": 7.038, "beta": 90.71}, "sites": [["V", "4i", 0.0439, 0, 0.7144], ["V", "4i", 0.3521, 0, 0.5671], ["V", "4i", 0.3732, 0, 0.9472], ["C", "2a", 0, 0, 0], ["S", "4i", 0.2667, 0, 0.2433]], "relaxed_in": "r²SCAN", "before_relaxation": {"source": "a calculated one from the Alexandria database", "space_group": "C2/m", "cell": {"a": 9.94, "b": 3.07, "c": 7.083, "beta": 90.76}, "sites": [["V", "4i", 0.0448, 0, 0.7157], ["V", "4i", 0.3527, 0, 0.568], ["V", "4i", 0.3726, 0, 0.9473], ["C", "2a", 0, 0, 0], ["S", "4i", 0.2666, 0, 0.2443]]}}, "values": {"formation_energy_eV_per_atom": -0.683, "energy_above_hull_meV_per_atom": 94, "cohesive_energy_eV_per_atom": 5.3, "band_gap_eV": 0.0, "states_at_fermi_level_per_eV_per_atom": 0.64, "unenhanced_sommerfeld_coefficient_mJ_per_K2_per_mol_of_atoms": 1.5, "density_g_per_cm3": 5.96, "volume_Å3_per_atom": 11.81, "magnetic_order": "none", "dimensions_of_bonding": 3, "is_polar": false, "nearest_neighbours_Å": {"V–C": 2.01, "V–S": 2.34}, "neighbours": {"V1": "1 C at 2.06 Å, 2 S at 2.43 Å and 12 V at 2.64 to 3.22 Å [1 more S at 3.08 Å]", "V2": "3 S (2 at 2.35 and 1 at 2.42 Å) and 11 V (7 at 2.64 to 2.72 and 4 at 3.07 to 3.22 Å)", "V3": "2 C at 2.01 Å (99° apart), 3 S (1 at 2.34 and 2 at 2.45 Å) and 10 V at 2.60 to 3.07 Å", "C": "6 V (4 at 2.01 and 2 at 2.06 Å) [CV₆ octahedron, angles 81 to 99°]", "S": "8 V at 2.34 to 2.45 Å"}, "lowest_mixture_of_other_formulas": [{"formula": "VS", "space_group": "P6_3/mmc", "share_of_atoms": 0.444, "formation_energy_eV_per_atom": -1.319, "structure_is_from": "the Materials Project"}, {"formula": "V2C", "space_group": "Pnma", "share_of_atoms": 0.333, "formation_energy_eV_per_atom": -0.572, "structure_is_by_analogy": true}, {"formula": "V", "share_of_atoms": 0.222}], "energy_above_that_mixture_meV_per_atom": 94}, "notes_on_the_results": {"notes": ["Through its 1 C and 2 S, V1 shares edges with 4 V, and corners with 11 V (V–S/C–V 68 to 180°). Through its 3 S, V2 shares edges with 4 V, and corners with 13 V (V–S–V 68 to 137°). Through its 2 C and 3 S, V3 shares edges with 9 V, and corners with 13 V (V–C/S–V 88 to 180°).", "The V₂C in the mixture lies 9 meV per atom below a measured form, which is in space group Pbcn (COD 1533881).", "No lower state came from starting with parallel or opposed spins."]}, "run_times": {"relaxation_and_ground_state": ["The learned potential PET-OMat, first guess at the structure, which DFT may not use (9 atoms): 12 s on 4 vCPUs (AMD EPYC).", "r²SCAN single point, 14 runs (9 atoms): from 10 s (288 k-points, light settings) to 37 s (288 k-points, spin-polarised, light settings) on 4 vCPUs (AMD EPYC), summing to 5.3 min.", "r²SCAN single point, 5 runs: from 9 s (9 atoms, 864 k-points) to 22 s (18 atoms, 160 k-points, spin-polarised, light settings) on 16 vCPUs (AMD EPYC), summing to 78 s.", "r²SCAN relaxation (9 atoms, 384 k-points, 7 steps): 13 s on 16 vCPUs (AMD EPYC).", "r²SCAN single point with band energies (9 atoms, 432 k-points, bands at 533 k-points): 10 s on 16 vCPUs (AMD EPYC).", "Together these used 49 vCPU-minutes."]}}